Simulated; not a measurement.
{"formula": "Y2Mg", "space_group": "Pnma", "property": "a calculation that gave no result", "of": {"calculation": "the spins' linear response", "settings": {"transition": "Curie", "functional": "r2SCAN"}}, "method": {"name": "the spins' linear response, for the crystal as relaxed in r²SCAN", "program": "dft"}, "caution": "The crystal's structure or ground state is in some doubt; see the notes after the results.", "structure": {"cell": {"a": 6.8, "b": 5.388, "c": 9.778}, "sites": [["Y", "4c", 0.0308, 0.25, 0.2113], ["Y", "4c", 0.1784, 0.25, 0.5671], ["Mg", "4c", 0.2, 0.25, 0.8977]], "relaxed_in": "r²SCAN", "starting_structure": "a calculated one from the Open Quantum Materials Database"}, "ground_state": {"method": "r²SCAN", "program": "dft", "energy_above_hull_meV_per_atom": 41, "magnetic_order": "ferromagnetic", "kind_of_order_is_decided_in_this_method": false}, "notes_on_the_results": {"notes": ["The calculation in r²SCAN gave no ordering temperature. The response couldn't be completed, as happens where a moment dies on the finer mesh or the state is unstable, so there are no values.", "The remaining notes are on the crystal's structure and ground state.", "Another structure of this formula, one from the Materials Project in space group Cmcm, lies 32 meV per atom below the crystal.", "The magnetic order is undecided, since a rougher run with opposed spins, which are slight within the atomic spheres, ended near or below parallel spins and wasn't followed up. DFT often gives a metal weak moments that the real one lacks, so this one's may not be real."]}, "run_times": {"this_calculation": ["r²SCAN single point (12 atoms, 54 k-points, spin-polarised, light settings): 36 s on 4 vCPUs (Intel Xeon).", "r²SCAN single point with exchange couplings, stopped by an error (12 atoms, 320 k-points, spin-polarised): 7.7 min on 16 vCPUs (Intel Xeon).", "Together these used 2.1 vCPU-hours."]}}